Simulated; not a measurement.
{"formula": "RhPt2Ag", "space_group": "R-3m", "property": "Bader charges", "method": {"name": "r²SCAN, with Bader's analysis of the density", "program": "our DFT code", "known_error": "In our tests on over 100 crystals, our DFT code's and VASP's mean charges of an element differed by 0.01 e in the median, and by about 0.3 e at most, in perchlorates, where our DFT code's match a calculation with all the electrons."}, "notes": ["A Bader charge is not an oxidation state: in a salt it's usually smaller, and in an alloy it also counts how the atoms share the space.", "Our own script averages the atoms' charges, and gives any maximum of the density on a bond between two like atoms of a non-metal or metalloid to those atoms.", "Electrons between the atoms, as in an electride, count as an atom's unless the density has a maximum there.", "The values leave out spin–orbit coupling.", "The remaining notes are on the crystal's structure and ground state.", "The magnetic orders were compared without spin–orbit coupling, which is strong on Rh, and can change which is lowest.", "r²SCAN can give a metal moments that are too large, or that the real one lacks, and can choose the wrong order."], "values": {"mean_charges_e": {"Rh": 0.19, "Pt": -0.19, "Ag": 0.19}, "mean_basin_volumes_Å3": {"Rh": 13.9, "Pt": 16.4, "Ag": 14.7}}, "structure": {"cell": {"a": 2.76, "c": 27.851}, "sites": [["Rh", "3a", 0, 0, 0], ["Pt", "6c", 0, 0, 0.2531], ["Ag", "3b", 0, 0, 0.5]], "relaxed_in": "r²SCAN", "starting_structure": "a calculated one from the Alexandria database"}, "ground_state": {"method": "r²SCAN", "program": "our DFT code", "energy_above_hull_meV_per_atom": 50, "magnetic_order": "ferromagnetic"}, "notes_on_the_results": {"notes": ["The remaining notes are on the crystal's structure and ground state.", "Spin–orbit coupling takes the ground state's largest spin moment from 0.72 to 0.43 μB."]}, "run_times": {"this_property": ["Our DFT code, r²SCAN single point with Bader charges (4 atoms, 3,456 k-points, spin-polarised): 97 s on 4 vCPUs (AMD EPYC)."]}}